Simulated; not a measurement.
{"formula": "Ta5W4Cu", "space_group": "P4/mmm", "property": "orbital make-up of the electronic states", "method": {"name": "r²SCAN, with Löwdin's projections of the states", "program": "our DFT code", "known_error": "In our tests on 61 crystals, our DFT code and VASP agreed within 0.05 eV on a centre and 1 point on a share nine times in ten, but another choice of orbitals often changes a share by 10 to 60% of itself, and typically moves a centre by 0.1 eV, or by 0.3 for an early metal's d and 0.7 for a metal's p."}, "notes": ["Our DFT code projects the states on free atoms' orbitals, made orthogonal by Löwdin's method, and our own script averages over energy, so counts and shares are approximate.", "A shell's centre is the mean energy of the middle 80% of its filled states, over all its element's atoms, and its marks are the means around their 10% and 90% points. Its count includes its share of the bonds, so a formally empty shell has one too.", "Energies are from the Fermi level, and states are counted down to −12 eV, or −17 for Ta 5d and W 5d. A shell may have gaps between its marks, so its centre is a mean and needn't be a level. Weight in a distant band can pull a mark far out, and the centre too.", "Densities of states are of both spins, and are converged to about 5%, except beside narrow peaks and in dips. Those at the Fermi level are averaged over about 0.1 eV, so beside a steep edge they take in its tail.", "The rest of the states lies in shells that aren't named, such as most elements' outer s, or in no orbital, as between the atoms. Most metals' empty p shells aren't projected on, so their neighbours' counts and shares take in part of that weight.", "These states are calculated without spin–orbit coupling, which would split Ta 5d and W 5d."], "structure": {"cell": {"a": 3.236, "c": 15.735}, "sites": [["Ta", "1a", 0, 0, 0], ["Ta", "2g", 0, 0, 0.2052], ["Ta", "2g", 0, 0, 0.4053], ["W", "2h", 0.5, 0.5, 0.1019], ["W", "2h", 0.5, 0.5, 0.3078], ["Cu", "1d", 0.5, 0.5, 0.5]], "relaxed_in": "r²SCAN", "starting_structure": "a calculated one from the Alexandria database"}, "values": {"filled_shells": {"Ta 5d": {"electrons_per_atom": 4.0, "centre_eV": -2.25, "lower_mark_eV": -4.6, "upper_mark_eV": -0.5}, "W 5d": {"electrons_per_atom": 5.0, "centre_eV": -2.13, "lower_mark_eV": -4.3, "upper_mark_eV": -0.6}, "Cu 3d": {"electrons_per_atom": 9.6, "centre_eV": -3.48, "lower_mark_eV": -4.4, "upper_mark_eV": -2.2}}, "states_at_the_fermi_level_per_eV_per_atom": 0.85, "mean_states_per_eV_per_atom_in_ranges_from_the_fermi_level": {"−1.5 to 0 eV": 1.13, "−0.3 to 0 eV": 0.87, "0 to 0.3 eV": 0.7, "0 to 1.5 eV": 0.44}, "shares_at_the_fermi_level_percent": {"Ta 5d": 44, "W 5d": 35, "Cu 3d": 4, "the rest": 17}, "states_at_the_fermi_level_per_eV_per_atom_of_its_element": {"Ta 5d": 0.74, "W 5d": 0.74, "Cu 3d": 0.34}}, "ground_state": {"method": "r²SCAN", "program": "our DFT code", "energy_above_hull_meV_per_atom": 51, "magnetic_order": "none"}, "notes_on_the_results": {"notes": ["Within 1.5 eV of the Fermi level the density of states, per eV and atom and averaged over about 0.1 eV, is highest (1.36) at −1.00 eV. It stays above half of that from −2.78 to +0.18 eV, which reaches beyond those 1.5 eV. Within 1.5 eV of the Fermi level it is lowest (0.32) at +0.50 eV."]}, "run_times": {"this_property": ["Our DFT code, r²SCAN single point with density of states (10 atoms, 363 k-points, 2,000-point k-mesh for the density of states): 17 s on 16 vCPUs (AMD EPYC)."]}}